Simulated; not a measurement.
{"material": "amorphous Nd₀.₇Al₀.₃O₁.₅ on 4H-SiC", "family": "amorphous insulators on GaN and silicon carbide", "design": {"channel": "4H-SiC", "host": "Nd", "guest": "Al", "share": 0.3, "nitrogen": 0}, "what": "one periodic stack of amorphous Nd₀.₇Al₀.₃O₁.₅ and 4H-SiC(0001), with two interfaces", "formula": "Al12Nd28C120H24O72Si120", "method": "Quenched from the melt with the learned potential PET-MAD, and partly relaxed in r²SCAN (our DFT code) with the channel's inner planes held. The barriers use this stack's line-up, HSE06 edges for the channel, and dielectric-dependent PBE0 edges for the vibrating glass. The channel is two mirrored halves, whose backs are capped with hydrogen and face each other across a gap.", "check_against_measurements": {"summary": "Barriers for holes were compared with 18 photoemission values from three groups, mostly of simple oxides on GaN. A change of insulator within one group's values was 0.63 eV off, against 1.03 eV for predicting no change, but among the metal oxides alone it was hardly better than predicting no change. Barriers for electrons failed the same check (1.6 eV off, no better than no change), and oxynitrides, the interface's own dipole and the other properties are unchecked.", "properties": {"barrier for holes": {"bar": "missed, with an error in a change of 0.63 eV, where 0.5 was allowed and predicting no change gives 1.03", "least_change_taken_as_resolved": "0.65 eV"}}, "failed": {"barrier for electrons": "an error in a change of 1.63 eV, against a bar of 0.50 and 1.60 for predicting no change"}}, "known_limit": "Against 12 measured cases on GaN and SiC, ten of this method's conduction edges were within about 0.8 eV, as often high as low. MgO's was about 3 eV too low, and that of an oxide of Al and Ti 1.5 eV too high. So a change in the barrier for electrons between insulators was no better than predicting none. Where our DFT code holds a lanthanide's 4f shell in the core, it uses pslibrary's PAW files with an added f projector. That projector was set by agreement with VASP, so a repeat in VASP isn't wholly independent.", "caveats": ["The learned potential treated Nd as La. DFT has Nd with its 4f shell in the core, so the edges leave out any 4f levels.", "By our own rule, a cell is partly crystallised if its cations' strongest Bragg peak is over half a perfect crystal's. Glassy ones have 0.15 to 0.4 of it, and some lie between.", "The hybrid's gaps of these glasses can miss those of real films by about 2 eV either way. Silica's is 9.9 eV against a measured 8.9 (Afanas'ev and Stesmans, 2000), and MgO's barriers on GaN are 2.3 eV for holes and 0.1 for electrons, against a measured 1.2 and 2.8 (Supardan and colleagues, 2019)."], "quench_ps": 13.8, "partly_crystallised": false, "strongest_bragg_peak_of_the_cations": 0.19, "barriers_ev": {"electrons": 1.073, "holes": 1.511}, "r2scan_gap_at_one_k_point_ev": 0.68, "largest_force_left_ev_angstrom": 0.112, "structure_from_learned_potential": {"lattice_angstrom": [[9.228, 5.328, 0.0], [-9.228, 5.328, 0.0], [0.0, 0.0, 47.405]], "sites_fractional": [["Si", 0.0011, 0.5054, 0.5784], ["Si", 0.1692, 0.8389, 0.5804], ["Si", 0.0006, 0.0022, 0.5795], ["Si", 0.1686, 0.3342, 0.5733], ["Si", 0.331, 0.6659, 0.5786], ["Si", 0.3348, 0.1706, 0.5781], ["Si", 0.5016, 0.5018, 0.5778], ["Si", 0.6673, 0.8366, 0.5775], ["Si", 0.5027, 0.9999, 0.5792], ["Si", 0.6665, 0.3314, 0.5785], ["Si", 0.8322, 0.6676, 0.5782], ["Si", 0.8395, 0.171, 0.5789], ["C", 0.1671, 0.6709, 0.5653], ["C", 0.3357, 0.0033, 0.5657], ["C", 0.1671, 0.1658, 0.5643], ["C", 0.3361, 0.5023, 0.5642], ["C", 0.4985, 0.8325, 0.5649], ["C", 0.5016, 0.3351, 0.5649], ["C", 0.6673, 0.6684, 0.5642], ["C", 0.8356, 0.0031, 0.5651], ["C", 0.6697, 0.1674, 0.5653], ["C", 0.8322, 0.5002, 0.5654], ["C", 0.0003, 0.8346, 0.566], ["C", 0.0022, 0.3387, 0.5643], ["Si", 0.1667, 0.668, 0.5254], ["Si", 0.3337, 0.0003, 0.5256], ["Si", 0.1666, 0.166, 0.5246], ["Si", 0.334, 0.5007, 0.5245], ["Si", 0.4994, 0.8332, 0.5252], ["Si", 0.5005, 0.3335, 0.525], ["Si", 0.6669, 0.667, 0.5248], ["Si", 0.8336, 0.0004, 0.5253], ["Si", 0.667, 0.1665, 0.5254], ["Si", 0.833, 0.5, 0.5252], ["Si", 0.0001, 0.8335, 0.5257], ["Si", 0.0002, 0.3342, 0.5246], ["C", 0.1667, 0.5, 0.5118], ["C", 0.3333, 0.8333, 0.5118], ["C", 0.1667, 1.0, 0.5118], ["C", 0.3333, 0.3333, 0.5118], ["C", 0.5, 0.6667, 0.5118], ["C", 0.5, 0.1667, 0.5118], ["C", 0.6667, 0.5, 0.5118], ["C", 0.8333, 0.8333, 0.5118], ["C", 0.6667, 1.0, 0.5118], ["C", 0.8333, 0.3333, 0.5118], ["C", 0.0, 0.6667, 0.5118], ["C", 0.0, 0.1667, 0.5118], ["Si", 0.1667, 0.5, 0.4719], ["Si", 0.3333, 0.8333, 0.4719], ["Si", 0.1667, 1.0, 0.4719], ["Si", 0.3333, 0.3333, 0.4719], ["Si", 0.5, 0.6667, 0.4719], ["Si", 0.5, 0.1667, 0.4719], ["Si", 0.6667, 0.5, 0.4719], ["Si", 0.8333, 0.8333, 0.4719], ["Si", 0.6667, 1.0, 0.4719], ["Si", 0.8333, 0.3333, 0.4719], ["Si", 0.0, 0.6667, 0.4719], ["Si", 0.0, 0.1667, 0.4719], ["C", 0.1667, 0.6667, 0.4586], ["C", 0.3333, 0.0, 0.4586], ["C", 0.1667, 0.1667, 0.4586], ["C", 0.3333, 0.5, 0.4586], ["C", 0.5, 0.8333, 0.4586], ["C", 0.5, 0.3333, 0.4586], ["C", 0.6667, 0.6667, 0.4586], ["C", 0.8333, 0.0, 0.4586], ["C", 0.6667, 0.1667, 0.4586], ["C", 0.8333, 0.5, 0.4586], ["C", 0.0, 0.8333, 0.4586], ["C", 0.0, 0.3333, 0.4586], ["Si", 0.1667, 0.6667, 0.4187], ["Si", 0.3333, 0.0, 0.4187], ["Si", 0.1667, 0.1667, 0.4187], ["Si", 0.3333, 0.5, 0.4187], ["Si", 0.5, 0.8333, 0.4187], ["Si", 0.5, 0.3333, 0.4187], ["Si", 0.6667, 0.6667, 0.4187], ["Si", 0.8333, 0.0, 0.4187], ["Si", 0.6667, 0.1667, 0.4187], ["Si", 0.8333, 0.5, 0.4187], ["Si", 0.0, 0.8333, 0.4187], ["Si", 0.0, 0.3333, 0.4187], ["C", 1.0, 0.5, 0.4056], ["C", 0.1667, 0.8333, 0.4056], ["C", 0.0, 0.0, 0.4056], ["C", 0.1667, 0.3333, 0.4056], ["C", 0.3333, 0.6667, 0.4056], ["C", 0.3333, 0.1667, 0.4056], ["C", 0.5, 0.5, 0.4056], ["C", 0.6667, 0.8333, 0.4056], ["C", 0.5, 1.0, 0.4056], ["C", 0.6667, 0.3333, 0.4056], ["C", 0.8333, 0.6667, 0.4056], ["C", 0.8333, 0.1667, 0.4056], ["Si", 1.0, 0.5, 0.3656], ["Si", 0.1667, 0.8333, 0.3656], ["Si", 0.0, 0.0, 0.3656], ["Si", 0.1667, 0.3333, 0.3656], ["Si", 0.3333, 0.6667, 0.3656], ["Si", 0.3333, 0.1667, 0.3656], ["Si", 0.5, 0.5, 0.3656], ["Si", 0.6667, 0.8333, 0.3656], ["Si", 0.5, 1.0, 0.3656], ["Si", 0.6667, 0.3333, 0.3656], ["Si", 0.8333, 0.6667, 0.3656], ["Si", 0.8333, 0.1667, 0.3656], ["C", 0.1667, 0.6667, 0.3523], ["C", 0.3333, 0.0, 0.3523], ["C", 0.1667, 0.1667, 0.3523], ["C", 0.3333, 0.5, 0.3523], ["C", 0.5, 0.8333, 0.3523], ["C", 0.5, 0.3333, 0.3523], ["C", 0.6667, 0.6667, 0.3523], ["C", 0.8333, 0.0, 0.3523], ["C", 0.6667, 0.1667, 0.3523], ["C", 0.8333, 0.5, 0.3523], ["C", 0.0, 0.8333, 0.3523], ["C", 0.0, 0.3333, 0.3523], ["H", 0.1667, 0.6667, 0.3298], ["H", 0.3333, 0.0, 0.3298], ["H", 0.1667, 0.1667, 0.3298], ["H", 0.3333, 0.5, 0.3298], ["H", 0.5, 0.8333, 0.3298], ["H", 0.5, 0.3333, 0.3298], ["H", 0.6667, 0.6667, 0.3298], ["H", 0.8333, 0.0, 0.3298], ["H", 0.6667, 0.1667, 0.3298], ["H", 0.8333, 0.5, 0.3298], ["H", 0.0, 0.8333, 0.3298], ["H", 0.0, 0.3333, 0.3298], ["Si", 0.007, 0.5033, 0.9987], ["Si", 0.16, 0.8299, 0.0014], ["Si", 0.9986, 0.9953, 0.0005], ["Si", 0.1678, 0.334, 0.9985], ["Si", 0.3359, 0.6752, 0.9995], ["Si", 0.3326, 0.1647, 0.9976], ["Si", 0.4962, 0.5028, 0.9974], ["Si", 0.6677, 0.834, 0.0034], ["Si", 0.5027, 0.0046, 0.0003], ["Si", 0.6697, 0.3355, 0.9988], ["Si", 0.8345, 0.667, 0.9982], ["Si", 0.8369, 0.169, 0.9994], ["C", 0.1685, 0.6683, 0.0139], ["C", 0.3324, 0.9998, 0.0129], ["C", 0.1667, 0.1659, 0.0121], ["C", 0.3325, 0.5033, 0.0122], ["C", 0.5018, 0.8375, 0.014], ["C", 0.4994, 0.3349, 0.0113], ["C", 0.6659, 0.6642, 0.0124], ["C", 0.8359, 0.0026, 0.0137], ["C", 0.6699, 0.1697, 0.0131], ["C", 0.8366, 0.5019, 0.0121], ["C", 0.9956, 0.8312, 0.0145], ["C", 0.0024, 0.3343, 0.0128], ["Si", 0.1669, 0.6664, 0.0532], ["Si", 0.3333, 0.0004, 0.0528], ["Si", 0.167, 0.1667, 0.0525], ["Si", 0.333, 0.5004, 0.0524], ["Si", 0.5002, 0.8339, 0.0535], ["Si", 0.4997, 0.3337, 0.052], ["Si", 0.6664, 0.6658, 0.0527], ["Si", 0.8336, 0.0004, 0.0534], ["Si", 0.6675, 0.1676, 0.0529], ["Si", 0.8341, 0.5005, 0.0523], ["Si", 0.9988, 0.8326, 0.0535], ["Si", 0.0006, 0.3336, 0.0527], ["C", 0.1667, 0.5, 0.0663], ["C", 0.3333, 0.8333, 0.0663], ["C", 0.1667, 1.0, 0.0663], ["C", 0.3333, 0.3333, 0.0663], ["C", 0.5, 0.6667, 0.0663], ["C", 0.5, 0.1667, 0.0663], ["C", 0.6667, 0.5, 0.0663], ["C", 0.8333, 0.8333, 0.0663], ["C", 0.6667, 1.0, 0.0663], ["C", 0.8333, 0.3333, 0.0663], ["C", 0.0, 0.6667, 0.0663], ["C", 0.0, 0.1667, 0.0663], ["Si", 0.1667, 0.5, 0.1062], ["Si", 0.3333, 0.8333, 0.1062], ["Si", 0.1667, 1.0, 0.1062], ["Si", 0.3333, 0.3333, 0.1062], ["Si", 0.5, 0.6667, 0.1062], ["Si", 0.5, 0.1667, 0.1062], ["Si", 0.6667, 0.5, 0.1062], ["Si", 0.8333, 0.8333, 0.1062], ["Si", 0.6667, 1.0, 0.1062], ["Si", 0.8333, 0.3333, 0.1062], ["Si", 0.0, 0.6667, 0.1062], ["Si", 0.0, 0.1667, 0.1062], ["C", 0.1667, 0.6667, 0.1195], ["C", 0.3333, 0.0, 0.1195], ["C", 0.1667, 0.1667, 0.1195], ["C", 0.3333, 0.5, 0.1195], ["C", 0.5, 0.8333, 0.1195], ["C", 0.5, 0.3333, 0.1195], ["C", 0.6667, 0.6667, 0.1195], ["C", 0.8333, 0.0, 0.1195], ["C", 0.6667, 0.1667, 0.1195], ["C", 0.8333, 0.5, 0.1195], ["C", 0.0, 0.8333, 0.1195], ["C", 0.0, 0.3333, 0.1195], ["Si", 0.1667, 0.6667, 0.1594], ["Si", 0.3333, 0.0, 0.1594], ["Si", 0.1667, 0.1667, 0.1594], ["Si", 0.3333, 0.5, 0.1594], ["Si", 0.5, 0.8333, 0.1594], ["Si", 0.5, 0.3333, 0.1594], ["Si", 0.6667, 0.6667, 0.1594], ["Si", 0.8333, 0.0, 0.1594], ["Si", 0.6667, 0.1667, 0.1594], ["Si", 0.8333, 0.5, 0.1594], ["Si", 0.0, 0.8333, 0.1594], ["Si", 0.0, 0.3333, 0.1594], ["C", 1.0, 0.5, 0.1725], ["C", 0.1667, 0.8333, 0.1725], ["C", 0.0, 0.0, 0.1725], ["C", 0.1667, 0.3333, 0.1725], ["C", 0.3333, 0.6667, 0.1725], ["C", 0.3333, 0.1667, 0.1725], ["C", 0.5, 0.5, 0.1725], ["C", 0.6667, 0.8333, 0.1725], ["C", 0.5, 1.0, 0.1725], ["C", 0.6667, 0.3333, 0.1725], ["C", 0.8333, 0.6667, 0.1725], ["C", 0.8333, 0.1667, 0.1725], ["Si", 1.0, 0.5, 0.2125], ["Si", 0.1667, 0.8333, 0.2125], ["Si", 0.0, 0.0, 0.2125], ["Si", 0.1667, 0.3333, 0.2125], ["Si", 0.3333, 0.6667, 0.2125], ["Si", 0.3333, 0.1667, 0.2125], ["Si", 0.5, 0.5, 0.2125], ["Si", 0.6667, 0.8333, 0.2125], ["Si", 0.5, 1.0, 0.2125], ["Si", 0.6667, 0.3333, 0.2125], ["Si", 0.8333, 0.6667, 0.2125], ["Si", 0.8333, 0.1667, 0.2125], ["C", 0.1667, 0.6667, 0.2258], ["C", 0.3333, 0.0, 0.2258], ["C", 0.1667, 0.1667, 0.2258], ["C", 0.3333, 0.5, 0.2258], ["C", 0.5, 0.8333, 0.2258], ["C", 0.5, 0.3333, 0.2258], ["C", 0.6667, 0.6667, 0.2258], ["C", 0.8333, 0.0, 0.2258], ["C", 0.6667, 0.1667, 0.2258], ["C", 0.8333, 0.5, 0.2258], ["C", 0.0, 0.8333, 0.2258], ["C", 0.0, 0.3333, 0.2258], ["H", 0.1667, 0.6667, 0.2483], ["H", 0.3333, 0.0, 0.2483], ["H", 0.1667, 0.1667, 0.2483], ["H", 0.3333, 0.5, 0.2483], ["H", 0.5, 0.8333, 0.2483], ["H", 0.5, 0.3333, 0.2483], ["H", 0.6667, 0.6667, 0.2483], ["H", 0.8333, 0.0, 0.2483], ["H", 0.6667, 0.1667, 0.2483], ["H", 0.8333, 0.5, 0.2483], ["H", 0.0, 0.8333, 0.2483], ["H", 0.0, 0.3333, 0.2483], ["O", 0.4586, 0.2833, 0.7809], ["Nd", 0.863, 0.3716, 0.9309], ["Nd", 0.029, 0.1509, 0.9307], ["O", 0.8198, 0.3749, 0.8585], ["Nd", 0.2938, 0.5378, 0.9306], ["O", 0.7762, 0.136, 0.9089], ["O", 0.486, 0.5091, 0.963], ["Nd", 0.2993, 0.6836, 0.8288], ["O", 0.6695, 0.8286, 0.6116], ["O", 0.429, 0.1018, 0.6571], ["O", 0.1494, 0.1734, 0.8882], ["O", 0.6637, 0.1945, 0.6969], ["Al", 0.3864, 0.9612, 0.7359], ["Nd", 0.9973, 0.2015, 0.7017], ["Nd", 0.3928, 0.065, 0.8071], ["O", 0.0604, 0.0412, 0.7193], ["O", 0.0694, 0.6927, 0.6721], ["Nd", 0.1296, 0.5811, 0.7073], ["O", 0.1003, 0.9028, 0.8063], ["O", 0.3148, 0.6455, 0.6125], ["O", 0.53, 0.7074, 0.8339], ["O", 0.4796, 0.7855, 0.9063], ["Nd", 0.2763, 0.1874, 0.7438], ["Nd", 0.3012, 0.9392, 0.9367], ["O", 0.509, 0.0075, 0.966], ["O", 0.8584, 0.9138, 0.7897], ["O", 0.9434, 0.6971, 0.8583], ["Al", 0.4951, 0.2543, 0.6343], ["O", 0.6555, 0.3211, 0.6134], ["O", 0.1334, 0.6505, 0.7907], ["O", 0.4961, 0.3455, 0.717], ["Al", 0.7961, 0.5243, 0.8696], ["O", 0.8662, 0.35, 0.7405], ["O", 0.6765, 0.3363, 0.9645], ["O", 0.356, 0.0608, 0.71], ["Nd", 0.1467, 0.0241, 0.6507], ["O", 0.3344, 0.7786, 0.7278], ["O", 0.025, 0.505, 0.9649], ["O", 0.0718, 0.3792, 0.9086], ["O", 0.7815, 0.4472, 0.8003], ["Al", 0.6733, 0.8284, 0.6816], ["O", 0.201, 0.412, 0.7287], ["O", 0.9837, 0.9761, 0.966], ["O", 0.7438, 0.4785, 0.9048], ["O", 0.1256, 0.1831, 0.7826], ["O", 0.4157, 0.4497, 0.8969], ["Nd", 0.5185, 0.3537, 0.9311], ["Al", 0.1108, 0.7916, 0.7773], ["O", 0.5091, 0.5121, 0.6124], ["Nd", 0.6309, 0.7307, 0.8784], ["O", 0.3313, 0.1553, 0.9631], ["Al", 0.7817, 0.3198, 0.823], ["Nd", 0.6909, 0.9669, 0.813], ["O", 0.9985, 0.0422, 0.8397], ["O", 0.3511, 0.7034, 0.9656], ["O", 0.5582, 0.0876, 0.7508], ["Nd", 0.4568, 0.6949, 0.7585], ["Nd", 0.578, 0.0854, 0.8754], ["O", 0.6223, 0.7324, 0.7146], ["Nd", 0.0647, 0.3791, 0.7767], ["Al", 0.7204, 0.1694, 0.7314], ["O", 0.0742, 0.8895, 0.916], ["Nd", 0.1332, 0.3986, 0.6359], ["O", 0.6258, 0.6059, 0.7765], ["Al", 0.3024, 0.3174, 0.8713], ["Al", 0.6596, 0.6736, 0.6258], ["O", 0.1713, 0.3306, 0.9639], ["Nd", 0.7024, 0.0992, 0.6501], ["Nd", 0.448, 0.4448, 0.8156], ["O", 0.2344, 0.4085, 0.849], ["O", 0.3389, 0.1895, 0.6127], ["Nd", 0.982, 0.2369, 0.8627], ["O", 0.8342, 0.6736, 0.9638], ["O", 0.9053, 0.2591, 0.8144], ["O", 0.4414, 0.1305, 0.9061], ["O", 0.8078, 0.0664, 0.7342], ["O", 0.1981, 0.2549, 0.6655], ["O", 0.3584, 0.229, 0.8456], ["Nd", 0.3304, 0.8089, 0.6478], ["O", 0.5105, 0.9942, 0.6131], ["O", 0.8122, 0.6595, 0.6131], ["Nd", 0.4426, 0.4882, 0.6864], ["O", 0.8421, 0.1617, 0.9649], ["O", 0.1334, 0.8185, 0.968], ["O", 0.9527, 0.3633, 0.668], ["O", 0.2588, 0.9472, 0.7618], ["Nd", 0.8542, 0.869, 0.741], ["Nd", 0.6504, 0.929, 0.9412], ["O", 0.8635, 0.1881, 0.6125], ["O", 0.5481, 0.874, 0.6683], ["O", 0.6637, 0.5446, 0.849], ["O", 0.5665, 0.3701, 0.6639], ["O", 0.4571, 0.8515, 0.7938], ["O", 0.9966, 0.5046, 0.6128], ["O", 0.0191, 0.0178, 0.6133], ["O", 0.6208, 0.1501, 0.8249], ["O", 0.2731, 0.5698, 0.6717], ["O", 0.7131, 0.9772, 0.8593], ["Al", 0.0341, 0.0314, 0.8043], ["O", 0.8032, 0.8535, 0.9205], ["Nd", 0.8631, 0.5219, 0.6505], ["Nd", 0.1274, 0.9475, 0.8671], ["Nd", 0.6816, 0.4338, 0.7563], ["O", 0.837, 0.9924, 0.6751], ["O", 0.6593, 0.6771, 0.662], ["O", 0.3086, 0.5243, 0.7895], ["Nd", 0.8345, 0.6866, 0.8124], ["Al", 0.9291, 0.8228, 0.9411], ["Al", 0.5039, 0.2075, 0.6913], ["O", 0.3374, 0.9158, 0.8494], ["O", 0.9399, 0.7151, 0.7605], ["O", 0.1767, 0.8523, 0.6145]]}, "structure_after_r2scan": {"lattice_angstrom": [[9.228, 5.328, 0.0], [-9.228, 5.328, 0.0], [0.0, 0.0, 47.405]], "sites_fractional": [["Si", 0.9998, 0.5071, 0.5788], ["Si", 0.1679, 0.8396, 0.5804], ["Si", 0.9983, 0.0009, 0.5802], ["Si", 0.1672, 0.3324, 0.5688], ["Si", 0.3281, 0.663, 0.5785], ["Si", 0.3353, 0.1705, 0.5778], ["Si", 0.5018, 0.4995, 0.5779], ["Si", 0.6646, 0.834, 0.5782], ["Si", 0.4992, 0.9968, 0.5799], ["Si", 0.6656, 0.3297, 0.5789], ["Si", 0.8295, 0.6669, 0.5795], ["Si", 0.8351, 0.1672, 0.5803], ["C", 0.1659, 0.6708, 0.5654], ["C", 0.3345, 0.003, 0.5657], ["C", 0.1658, 0.1645, 0.5643], ["C", 0.3352, 0.4998, 0.5643], ["C", 0.4964, 0.8302, 0.5652], ["C", 0.5018, 0.3342, 0.5648], ["C", 0.6658, 0.6671, 0.5646], ["C", 0.8334, 0.0015, 0.5658], ["C", 0.6676, 0.1652, 0.5659], ["C", 0.8308, 0.4999, 0.566], ["C", 0.9981, 0.8335, 0.5666], ["C", 0.0007, 0.337, 0.5655], ["Si", 0.1665, 0.6686, 0.5256], ["Si", 0.334, 0.0003, 0.5257], ["Si", 0.1663, 0.165, 0.524], ["Si", 0.3348, 0.5009, 0.5239], ["Si", 0.499, 0.8331, 0.5255], ["Si", 0.5012, 0.3334, 0.5251], ["Si", 0.6671, 0.6667, 0.5251], ["Si", 0.8327, 0.9997, 0.5258], ["Si", 0.6663, 0.1655, 0.5258], ["Si", 0.8328, 0.5006, 0.5256], ["Si", 0.999, 0.8328, 0.5261], ["Si", 0.9992, 0.3339, 0.5243], ["C", 0.1667, 0.5, 0.5118], ["C", 0.3333, 0.8333, 0.5118], ["C", 0.1667, 1.0, 0.5118], ["C", 0.3333, 0.3333, 0.5118], ["C", 0.5, 0.6667, 0.5118], ["C", 0.5, 0.1667, 0.5118], ["C", 0.6667, 0.5, 0.5118], ["C", 0.8333, 0.8333, 0.5118], ["C", 0.6667, 1.0, 0.5118], ["C", 0.8333, 0.3333, 0.5118], ["C", 0.0, 0.6667, 0.5118], ["C", 0.0, 0.1667, 0.5118], ["Si", 0.1667, 0.5, 0.4719], ["Si", 0.3333, 0.8333, 0.4719], ["Si", 0.1667, 1.0, 0.4719], ["Si", 0.3333, 0.3333, 0.4719], ["Si", 0.5, 0.6667, 0.4719], ["Si", 0.5, 0.1667, 0.4719], ["Si", 0.6667, 0.5, 0.4719], ["Si", 0.8333, 0.8333, 0.4719], ["Si", 0.6667, 1.0, 0.4719], ["Si", 0.8333, 0.3333, 0.4719], ["Si", 0.0, 0.6667, 0.4719], ["Si", 0.0, 0.1667, 0.4719], ["C", 0.1667, 0.6667, 0.4586], ["C", 0.3333, 0.0, 0.4586], ["C", 0.1667, 0.1667, 0.4586], ["C", 0.3333, 0.5, 0.4586], ["C", 0.5, 0.8333, 0.4586], ["C", 0.5, 0.3333, 0.4586], ["C", 0.6667, 0.6667, 0.4586], ["C", 0.8333, 0.0, 0.4586], ["C", 0.6667, 0.1667, 0.4586], ["C", 0.8333, 0.5, 0.4586], ["C", 0.0, 0.8333, 0.4586], ["C", 0.0, 0.3333, 0.4586], ["Si", 0.1667, 0.6667, 0.4187], ["Si", 0.3333, 0.0, 0.4187], ["Si", 0.1667, 0.1667, 0.4187], ["Si", 0.3333, 0.5, 0.4187], ["Si", 0.5, 0.8333, 0.4187], ["Si", 0.5, 0.3333, 0.4187], ["Si", 0.6667, 0.6667, 0.4187], ["Si", 0.8333, 0.0, 0.4187], ["Si", 0.6667, 0.1667, 0.4187], ["Si", 0.8333, 0.5, 0.4187], ["Si", 0.0, 0.8333, 0.4187], ["Si", 0.0, 0.3333, 0.4187], ["C", 1.0, 0.5, 0.4056], ["C", 0.1667, 0.8333, 0.4056], ["C", 0.0, 0.0, 0.4056], ["C", 0.1667, 0.3333, 0.4056], ["C", 0.3333, 0.6667, 0.4056], ["C", 0.3333, 0.1667, 0.4056], ["C", 0.5, 0.5, 0.4056], ["C", 0.6667, 0.8333, 0.4056], ["C", 0.5, 1.0, 0.4056], ["C", 0.6667, 0.3333, 0.4056], ["C", 0.8333, 0.6667, 0.4056], ["C", 0.8333, 0.1667, 0.4056], ["Si", 1.0, 0.5, 0.3656], ["Si", 0.1667, 0.8333, 0.3656], ["Si", 0.0, 0.0, 0.3656], ["Si", 0.1667, 0.3333, 0.3656], ["Si", 0.3333, 0.6667, 0.3656], ["Si", 0.3333, 0.1667, 0.3656], ["Si", 0.5, 0.5, 0.3656], ["Si", 0.6667, 0.8333, 0.3656], ["Si", 0.5, 1.0, 0.3656], ["Si", 0.6667, 0.3333, 0.3656], ["Si", 0.8333, 0.6667, 0.3656], ["Si", 0.8333, 0.1667, 0.3656], ["C", 0.1667, 0.6667, 0.3523], ["C", 0.3333, 0.0, 0.3523], ["C", 0.1667, 0.1667, 0.3523], ["C", 0.3333, 0.5, 0.3523], ["C", 0.5, 0.8333, 0.3523], ["C", 0.5, 0.3333, 0.3523], ["C", 0.6667, 0.6667, 0.3523], ["C", 0.8333, 0.0, 0.3523], ["C", 0.6667, 0.1667, 0.3523], ["C", 0.8333, 0.5, 0.3523], ["C", 0.0, 0.8333, 0.3523], ["C", 0.0, 0.3333, 0.3523], ["H", 0.1667, 0.6667, 0.3298], ["H", 0.3333, 0.0, 0.3298], ["H", 0.1667, 0.1667, 0.3298], ["H", 0.3333, 0.5, 0.3298], ["H", 0.5, 0.8333, 0.3298], ["H", 0.5, 0.3333, 0.3298], ["H", 0.6667, 0.6667, 0.3298], ["H", 0.8333, 0.0, 0.3298], ["H", 0.6667, 0.1667, 0.3298], ["H", 0.8333, 0.5, 0.3298], ["H", 0.0, 0.8333, 0.3298], ["H", 0.0, 0.3333, 0.3298], ["Si", 0.0049, 0.5009, 0.9983], ["Si", 0.1603, 0.8275, 0.0011], ["Si", 0.0032, 0.9958, 0.0005], ["Si", 0.1658, 0.331, 0.9987], ["Si", 0.3328, 0.6687, 0.9999], ["Si", 0.333, 0.1644, 0.9982], ["Si", 0.4927, 0.4988, 0.9976], ["Si", 0.6664, 0.8316, 0.008], ["Si", 0.4998, 0.0022, 0.9997], ["Si", 0.6678, 0.3349, 0.9983], ["Si", 0.8359, 0.6682, 0.9982], ["Si", 0.8336, 0.1675, 0.9982], ["C", 0.1669, 0.6654, 0.0139], ["C", 0.3319, 0.9983, 0.0129], ["C", 0.1673, 0.1655, 0.0125], ["C", 0.3307, 0.4996, 0.0127], ["C", 0.501, 0.8354, 0.0138], ["C", 0.4994, 0.3342, 0.0116], ["C", 0.6646, 0.6628, 0.0122], ["C", 0.8351, 0.0005, 0.0126], ["C", 0.6678, 0.1679, 0.0123], ["C", 0.8354, 0.5013, 0.0117], ["C", 0.9966, 0.8307, 0.0145], ["C", 0.9995, 0.3311, 0.0124], ["Si", 0.1661, 0.6655, 0.053], ["Si", 0.3332, 0.0003, 0.0526], ["Si", 0.1675, 0.1666, 0.0525], ["Si", 0.3319, 0.499, 0.0525], ["Si", 0.4994, 0.8337, 0.0539], ["Si", 0.4993, 0.3332, 0.052], ["Si", 0.6661, 0.6647, 0.0533], ["Si", 0.8342, 0.001, 0.0536], ["Si", 0.6672, 0.1678, 0.0524], ["Si", 0.8344, 0.5006, 0.052], ["Si", 0.9995, 0.8324, 0.0534], ["Si", 0.9998, 0.3333, 0.0523], ["C", 0.1667, 0.5, 0.0663], ["C", 0.3333, 0.8333, 0.0663], ["C", 0.1667, 1.0, 0.0663], ["C", 0.3333, 0.3333, 0.0663], ["C", 0.5, 0.6667, 0.0663], ["C", 0.5, 0.1667, 0.0663], ["C", 0.6667, 0.5, 0.0663], ["C", 0.8333, 0.8333, 0.0663], ["C", 0.6667, 1.0, 0.0663], ["C", 0.8333, 0.3333, 0.0663], ["C", 0.0, 0.6667, 0.0663], ["C", 0.0, 0.1667, 0.0663], ["Si", 0.1667, 0.5, 0.1062], ["Si", 0.3333, 0.8333, 0.1062], ["Si", 0.1667, 1.0, 0.1062], ["Si", 0.3333, 0.3333, 0.1062], ["Si", 0.5, 0.6667, 0.1062], ["Si", 0.5, 0.1667, 0.1062], ["Si", 0.6667, 0.5, 0.1062], ["Si", 0.8333, 0.8333, 0.1062], ["Si", 0.6667, 1.0, 0.1062], ["Si", 0.8333, 0.3333, 0.1062], ["Si", 0.0, 0.6667, 0.1062], ["Si", 0.0, 0.1667, 0.1062], ["C", 0.1667, 0.6667, 0.1195], ["C", 0.3333, 0.0, 0.1195], ["C", 0.1667, 0.1667, 0.1195], ["C", 0.3333, 0.5, 0.1195], ["C", 0.5, 0.8333, 0.1195], ["C", 0.5, 0.3333, 0.1195], ["C", 0.6667, 0.6667, 0.1195], ["C", 0.8333, 0.0, 0.1195], ["C", 0.6667, 0.1667, 0.1195], ["C", 0.8333, 0.5, 0.1195], ["C", 0.0, 0.8333, 0.1195], ["C", 0.0, 0.3333, 0.1195], ["Si", 0.1667, 0.6667, 0.1594], ["Si", 0.3333, 0.0, 0.1594], ["Si", 0.1667, 0.1667, 0.1594], ["Si", 0.3333, 0.5, 0.1594], ["Si", 0.5, 0.8333, 0.1594], ["Si", 0.5, 0.3333, 0.1594], ["Si", 0.6667, 0.6667, 0.1594], ["Si", 0.8333, 0.0, 0.1594], ["Si", 0.6667, 0.1667, 0.1594], ["Si", 0.8333, 0.5, 0.1594], ["Si", 0.0, 0.8333, 0.1594], ["Si", 0.0, 0.3333, 0.1594], ["C", 1.0, 0.5, 0.1725], ["C", 0.1667, 0.8333, 0.1725], ["C", 0.0, 0.0, 0.1725], ["C", 0.1667, 0.3333, 0.1725], ["C", 0.3333, 0.6667, 0.1725], ["C", 0.3333, 0.1667, 0.1725], ["C", 0.5, 0.5, 0.1725], ["C", 0.6667, 0.8333, 0.1725], ["C", 0.5, 1.0, 0.1725], ["C", 0.6667, 0.3333, 0.1725], ["C", 0.8333, 0.6667, 0.1725], ["C", 0.8333, 0.1667, 0.1725], ["Si", 1.0, 0.5, 0.2125], ["Si", 0.1667, 0.8333, 0.2125], ["Si", 0.0, 0.0, 0.2125], ["Si", 0.1667, 0.3333, 0.2125], ["Si", 0.3333, 0.6667, 0.2125], ["Si", 0.3333, 0.1667, 0.2125], ["Si", 0.5, 0.5, 0.2125], ["Si", 0.6667, 0.8333, 0.2125], ["Si", 0.5, 1.0, 0.2125], ["Si", 0.6667, 0.3333, 0.2125], ["Si", 0.8333, 0.6667, 0.2125], ["Si", 0.8333, 0.1667, 0.2125], ["C", 0.1667, 0.6667, 0.2258], ["C", 0.3333, 0.0, 0.2258], ["C", 0.1667, 0.1667, 0.2258], ["C", 0.3333, 0.5, 0.2258], ["C", 0.5, 0.8333, 0.2258], ["C", 0.5, 0.3333, 0.2258], ["C", 0.6667, 0.6667, 0.2258], ["C", 0.8333, 0.0, 0.2258], ["C", 0.6667, 0.1667, 0.2258], ["C", 0.8333, 0.5, 0.2258], ["C", 0.0, 0.8333, 0.2258], ["C", 0.0, 0.3333, 0.2258], ["H", 0.1667, 0.6667, 0.2483], ["H", 0.3333, 0.0, 0.2483], ["H", 0.1667, 0.1667, 0.2483], ["H", 0.3333, 0.5, 0.2483], ["H", 0.5, 0.8333, 0.2483], ["H", 0.5, 0.3333, 0.2483], ["H", 0.6667, 0.6667, 0.2483], ["H", 0.8333, 0.0, 0.2483], ["H", 0.6667, 0.1667, 0.2483], ["H", 0.8333, 0.5, 0.2483], ["H", 0.0, 0.8333, 0.2483], ["H", 0.0, 0.3333, 0.2483], ["O", 0.4251, 0.2751, 0.7804], ["Nd", 0.8518, 0.3773, 0.9304], ["Nd", 0.0171, 0.1499, 0.9317], ["O", 0.7737, 0.3636, 0.8574], ["Nd", 0.2778, 0.5292, 0.9319], ["O", 0.7245, 0.148, 0.9085], ["O", 0.4816, 0.5034, 0.9634], ["Nd", 0.2579, 0.6798, 0.8251], ["O", 0.6622, 0.8227, 0.6122], ["O", 0.424, 0.118, 0.6567], ["O", 0.1298, 0.1644, 0.888], ["O", 0.6554, 0.2012, 0.6957], ["Al", 0.3696, 0.9523, 0.7353], ["Nd", 0.9891, 0.1887, 0.6984], ["Nd", 0.3697, 0.0612, 0.8065], ["O", 0.0403, 0.0276, 0.7173], ["O", 0.0656, 0.6899, 0.67], ["Nd", 0.1193, 0.5741, 0.706], ["O", 0.0706, 0.9029, 0.8056], ["O", 0.3054, 0.6287, 0.612], ["O", 0.4865, 0.6957, 0.8331], ["O", 0.4438, 0.7565, 0.909], ["Nd", 0.2534, 0.1705, 0.7429], ["Nd", 0.2957, 0.9555, 0.9369], ["O", 0.4991, 0.9963, 0.9655], ["O", 0.8159, 0.9067, 0.7921], ["O", 0.9162, 0.6923, 0.8571], ["Al", 0.4953, 0.2744, 0.6341], ["O", 0.6544, 0.3209, 0.614], ["O", 0.1, 0.6556, 0.7901], ["O", 0.4701, 0.3369, 0.7164], ["Al", 0.7655, 0.5224, 0.8689], ["O", 0.83, 0.3661, 0.743], ["O", 0.671, 0.3365, 0.9639], ["O", 0.3418, 0.0548, 0.7094], ["Nd", 0.1655, 0.0298, 0.6486], ["O", 0.3083, 0.7659, 0.7286], ["O", 0.0187, 0.4986, 0.9644], ["O", 0.0465, 0.3653, 0.9088], ["O", 0.7464, 0.4454, 0.8007], ["Al", 0.6386, 0.8261, 0.6835], ["O", 0.173, 0.3976, 0.7254], ["O", 0.0016, 0.9852, 0.9661], ["O", 0.7275, 0.4776, 0.9048], ["O", 0.0827, 0.1595, 0.7787], ["O", 0.3966, 0.4402, 0.8988], ["Nd", 0.51, 0.3546, 0.9315], ["Al", 0.0836, 0.7969, 0.776], ["O", 0.5075, 0.504, 0.6127], ["Nd", 0.5763, 0.7118, 0.8766], ["O", 0.3358, 0.1584, 0.9635], ["Al", 0.7615, 0.3187, 0.8211], ["Nd", 0.6447, 0.9429, 0.8167], ["O", 0.9756, 0.0447, 0.8399], ["O", 0.3498, 0.692, 0.9664], ["O", 0.5453, 0.0754, 0.7483], ["Nd", 0.4268, 0.6824, 0.7601], ["Nd", 0.5636, 0.1193, 0.8726], ["O", 0.6083, 0.7491, 0.7181], ["Nd", 0.0261, 0.3474, 0.7724], ["Al", 0.7122, 0.1837, 0.7311], ["O", 0.0661, 0.881, 0.9151], ["Nd", 0.1144, 0.3899, 0.6359], ["O", 0.5924, 0.6, 0.7785], ["Al", 0.2904, 0.3061, 0.8725], ["Al", 0.6495, 0.6691, 0.6276], ["O", 0.1676, 0.3247, 0.964], ["Nd", 0.6769, 0.0939, 0.6508], ["Nd", 0.4176, 0.4402, 0.8156], ["O", 0.2232, 0.4001, 0.85], ["O", 0.3378, 0.1932, 0.6122], ["Nd", 0.9833, 0.2463, 0.8614], ["O", 0.8336, 0.6814, 0.964], ["O", 0.9041, 0.2826, 0.815], ["O", 0.417, 0.1386, 0.9045], ["O", 0.8334, 0.1166, 0.7365], ["O", 0.2018, 0.2594, 0.6638], ["O", 0.3489, 0.226, 0.8454], ["Nd", 0.3095, 0.785, 0.6459], ["O", 0.4993, 0.985, 0.6138], ["O", 0.8057, 0.6575, 0.6147], ["Nd", 0.4179, 0.4734, 0.6848], ["O", 0.8345, 0.1552, 0.9635], ["O", 0.1349, 0.8155, 0.9678], ["O", 0.9459, 0.3618, 0.6678], ["O", 0.2424, 0.9494, 0.7613], ["Nd", 0.834, 0.8852, 0.7429], ["Nd", 0.6348, 0.9441, 0.9344], ["O", 0.8567, 0.1872, 0.614], ["O", 0.5152, 0.8745, 0.6704], ["O", 0.6338, 0.5478, 0.8491], ["O", 0.5698, 0.3872, 0.6637], ["O", 0.4252, 0.8433, 0.7927], ["O", 0.9956, 0.5064, 0.6131], ["O", 0.0209, 0.0224, 0.6137], ["O", 0.6036, 0.1434, 0.8214], ["O", 0.2581, 0.562, 0.6698], ["O", 0.6574, 0.9571, 0.8632], ["Al", 0.9983, 0.024, 0.8042], ["O", 0.8107, 0.8868, 0.9247], ["Nd", 0.8585, 0.5147, 0.6499], ["Nd", 0.1027, 0.9391, 0.8663], ["Nd", 0.648, 0.4323, 0.7576], ["O", 0.7976, 0.9924, 0.6762], ["O", 0.6234, 0.6759, 0.6635], ["O", 0.2655, 0.5068, 0.7886], ["Nd", 0.8105, 0.6817, 0.8116], ["Al", 0.9291, 0.8314, 0.9415], ["Al", 0.4912, 0.2071, 0.692], ["O", 0.2998, 0.9086, 0.8468], ["O", 0.9111, 0.7285, 0.7602], ["O", 0.1761, 0.8554, 0.6146]]}, "definitions": "The barrier for holes is the channel's valence edge less the insulator's, and that for electrons is the insulator's conduction edge less the channel's. By our own rule, the glass's valence edge passes over one filled level for every 20 anions, which in oxides usually puts it 0.2 to 0.7 eV under the highest, and with nitrogen can put it further. Its conduction edge passes over up to as many empty levels that are spread over fewer than ten atoms.", "run_times": ["r²SCAN and HSE06 on the channel's crystal in our DFT code (8 atoms): 8 s on 16 vCPUs (Intel Xeon).", "melt, quench and vibrations of the glass with PET-MAD, 6 runs (100 atoms): 1,075 to 3,062 s each on 4 vCPUs (AMD EPYC, Intel Xeon).", "r²SCAN relaxation of the glass in our DFT code, 6 runs (100 atoms): 158 to 390 s each on 16 vCPUs (AMD EPYC, Intel Xeon).", "levels of the glass in our DFT code, once with HSE06 and twice with dielectric-dependent PBE0, 6 runs (100 atoms): 225 to 413 s each on 16 vCPUs (AMD EPYC, Intel Xeon).", "melt and quench of the insulator on the channel with PET-MAD, 10 runs (280 atoms): 734 to 1,767 s each on 16 vCPUs (AMD EPYC, Intel Xeon).", "r²SCAN relaxation of the stack in our DFT code, 10 runs (376 atoms): 254 to 969 s each on 16 vCPUs (AMD EPYC, Intel Xeon)."]}